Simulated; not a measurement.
{"formula": "Zn2SeS", "space_group": "P-4m2", "property": "point defect", "of": {"defect": "Li on Zn's site"}, "method": {"name": "HSE06 supercell at one k-point, with the atoms held where r²SCAN left them after a search in PBEsol, and corrected for its size", "program": "VASP 6.6.1, with our DFT code for the band gap and the permittivities, and pydefect 0.10.1 for the correction", "known_error": "Only two deep acceptors' levels were checked, which were 0.06 and 0.13 eV deeper than measured; it binds localised holes less deeply than our study in r²SCAN, by up to 2 eV in the widest gaps."}, "notes": ["Charges from +1 to −1 were calculated, in a supercell of 48 atoms whose images lie 10.3 Å apart. There, at one mean-value k-point, away from Γ, VASP relaxed ten defect structures with PBEsol, and then, with r²SCAN, the best at each charge that the defect held. A relaxation stops, often at its first step in the second functional, once it is predicted to gain under 4 meV more in the first or 8 meV in the second, and that gain is counted. One that runs out of steps may have up to 50 meV left. The size correction (after Kumagai and Oba) uses a static permittivity of 9.0.", "Only the nearest neighbours are listed, so longer bonds may be left out.", "The remaining notes are on the crystal's structure and ground state.", "The gap in r²SCAN is typically 20 to 30% too narrow, by our tests."], "caution": "Some of these results are doubtful; see the notes after them.", "structure": {"cell": {"a": 3.909, "c": 5.527}, "sites": [["Zn", "2g", 0, 0.5, 0.2629], ["Se", "1a", 0, 0, 0], ["S", "1c", 0.5, 0.5, 0.5]], "relaxed_in": "r²SCAN", "starting_structure": "a calculated one from the Materials Project"}, "values": {"host_band_gap_eV": 2.76, "stable_charges": [0, -1], "further_charges_may_be_stable": true, "transition_levels": [{"charges": "0/-1", "above_valence_band_eV": null, "below_conduction_band_eV": null}]}, "ground_state": {"method": "r²SCAN", "program": "our DFT code", "energy_above_hull_meV_per_atom": 10, "magnetic_order": "none"}, "notes_on_the_results": {"notes": ["VASP then ran HSE06 on two of the defect's structures and on the perfect cell, with the atoms held. Those are the states that were stable in r²SCAN or might become so, and the hybrid hasn't tested any other charge. The valence-band top is the perfect cell's highest level, moved by r²SCAN's step from its k-point to the true top, and the gap of 2.8 eV is HSE06's by our DFT code.", "As the Fermi level rises through the gap, the defect's charge goes from 0 to −1. (0/−1) isn't settled: at a charge of 0, the study in r²SCAN, with self-interaction taken out, traps its hole, and the hybrid binds it less than that study does, and by under 0.6 eV if at all, on a structure from that study. It isn't known whether the defect can turn positive.", "Counting from the valence-band top, the study from r²SCAN's energies, in the same gap, has (0/−1) at 0.39 eV. That study's energy at a charge of 0 isn't plain r²SCAN's, whose self-interaction tends to spread a carrier. The trapped hole's energy is taken from its orbital, as calculated in the same structure without that carrier.", "At a charge of −1, it has 2 S at 2.39 Å and 2 Se at 2.46 Å, where Zn had 2 S at 2.35 Å and 2 Se at 2.44 Å.", "With self-interaction taken out, the study in r²SCAN traps a hole 0.39 eV from the valence-band top, at a charge of 0. Methods can differ by half an eV or more on such a carrier, even on one structure.", "These further numbers aren't settled. A state at a charge of 0 isn't counted, since a carrier is bound less than in r²SCAN with its self-interaction taken out. If it is counted, then by HSE06's own states, at 0 and −1, (0/−1) lies 0.22 eV above the valence-band top. The energy of so spread a hole depends on the cell. At its one k-point, the perfect crystal's highest filled level lies 0.10 eV below the valence-band top, and the hole gains up to 0.13 eV by exchange with itself.", "No starting structure put a second hole into the first one's distortion, so a state with two may lie lower than any here, which would deepen its level or add one.", "HSE06 often makes so wide a gap too narrow, by a few tenths of an eV or, in the widest, by over 2 eV, so levels may lie further from one edge or both than is given, and one just inside the true gap may be missed."]}, "run_times": {"this_property": ["Our DFT code, r²SCAN single point (4 atoms, 96 k-points): 10 s on 4 vCPUs (AMD EPYC 7R43).", "Our DFT code, HSE06 single point (4 atoms, 108 k-points): 9 s on 16 vCPUs (Intel Xeon).", "Our DFT code, r²SCAN single point with band energies (4 atoms, 216 k-points, bands at 4 k-points): 4 s on 4 vCPUs (AMD EPYC 9R45).", "Our DFT code, r²SCAN DFPT Γ-point phonons, permittivity and Born charges with their ground state (4 atoms, 245 k-points, further k-points of its own for the field's response): 20 s on 4 vCPUs (AMD EPYC 9R45).", "pydefect, finite-size charge corrections, 13 runs: 2 to 3 s each on 4 vCPUs, summing to 27 s.", "Its runs, timed or not, include those on the perfect crystal, and the semilocal search for the defect's structures."]}}